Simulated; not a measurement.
{"formula": "RbLaW2O8", "space_group": "C2/m", "property": "lattice thermal conductivity", "of": {"temperature_K": 300}, "method": {"name": "the phonons' Boltzmann equation with three-phonon, four-phonon and isotope scattering, and wave-like tunnelling between branches, on forces from r²SCAN", "program": "The DFT code, phono3py 4.13 and FourPhonon 1.3, with our own scripts for the force constants", "known_error": "In our test of r²SCAN near 300 K on 44 crystals that are bonded in three dimensions, it lay typically 13% above single crystals' measured values and 50% above polycrystals', and one in ten was off by a factor of 2."}, "notes": ["The conductivity is a mean over directions, for the perfect lattice as it is at 0 K, whether or not that survives to this temperature.", "The force constants were fitted to the forces in 70 randomly displaced supercells, with Born charges found by perturbation theory with r²SCAN.", "The strongest bonds set the cubic forces' share, which says little of a loosely held atom.", "The carriers' medians are weighted by the heat that each mode carries, and that of the free path needn't be the product of the other two. These medians follow whichever modes still carry the heat, so more scattering can raise them.", "Branches are counted from the lowest at each wavevector.", "The phonons' mesh has 250 wavevectors, and a listed mode's share of the heat is that of all its equivalent wavevectors together. The modes nearest Γ also stand for the longer waves that the mesh misses, so their shares, and those of the lowest frequencies, depend on the mesh.", "Tunnelling between branches is in the conductivity, and is left out of the shares of the heat and of the medians.", "An element's sites are numbered in the order in which the structure lists them.", "Wavevectors q are in the reciprocal axes of the conventional cell.", "The values leave out spin–orbit coupling.", "The remaining notes are on the crystal's structure and ground state.", "In a wide-gap oxide of Ti, V, Nb, Ta, Mo or W, the gap in r²SCAN is typically 0 to 15% below the measured edge of absorption, by our tests."], "structure": {"cell": {"a": 10.39, "b": 10.941, "c": 7.682, "beta": 126.03}, "sites": [["Rb", "4i", 0.1853, 0, 0.5322], ["La", "4g", 0, 0.1973, 0], ["W", "4h", 0, 0.3369, 0.5], ["W", "4i", 0.3024, 0, 0.0672], ["O", "4i", 0.0836, 0, 0.9084], ["O", "4i", 0.4859, 0, 0.6547], ["O", "8j", 0.0438, 0.2389, 0.3571], ["O", "8j", 0.1667, 0.3745, 0.0519], ["O", "8j", 0.2154, 0.3743, 0.7307]], "relaxed_in": "r²SCAN", "starting_structure": "a measured one from the Crystallography Open Database"}, "values": {"conductivity_W_per_m_K": 2.3, "conductivity_by_axis_W_per_m_K": {"a": 2.3, "b": 2.4, "c": 2.4}, "principal_conductivities_W_per_m_K": [2.1, 2.4, 2.4], "isotopically_pure_conductivity_W_per_m_K": 2.3, "conductivity_in_100_nm_grains_W_per_m_K": 1.8, "conductivity_by_axis_within_one_100_nm_grain_W_per_m_K": {"a": 1.8, "b": 1.8, "c": 1.9}, "frequency_below_which_heat_is_carried_in_100_nm_grains_cm-1": {"50%": 51, "90%": 249}, "percent_of_heat_by_the_lowest_three_branches_in_100_nm_grains": 60, "lattice_thermal_diffusivity_mm2_per_s": 1.1, "isochoric_heat_capacity_MJ_per_m3_K": 2.16, "heat_carriers": {"median_free_path_nm": 21, "median_speed_km_per_s": 2.1, "median_lifetime_ps": 8.6, "percent_of_heat_capacity_that_carries_half_the_heat": 0.91}, "frequency_below_which_heat_is_carried_cm-1": {"50%": 45, "90%": 150}, "percent_of_heat_by_frequency_cm-1": {"0 to 50": 60, "50 to 100": 24, "100 to 150": 7, "150 to 200": 2, "200 to 250": 1, "250 to 300": 1, "300 to 350": 0, "350 to 400": 1, "400 to 450": 1, "over 450": 4}, "percent_of_heat_by_branch": {"1": 25, "2": 27, "3": 15, "4": 6, "5": 2, "6": 2, "7 to 72": 22}, "modes_that_carry_the_most_heat": [{"branch": 3, "at": "q = (0, 1/5, 0)", "equivalent_wavevectors": 2, "frequency_cm-1": 29, "speed_km_per_s": 4.7, "lifetime_ps": 28, "percent_of_heat": 3.8}, {"branch": 2, "at": "q = (1/5, 0, 0)", "equivalent_wavevectors": 2, "frequency_cm-1": 19, "speed_km_per_s": 2.5, "lifetime_ps": 54, "percent_of_heat": 3.0}, {"branch": 1, "at": "q = (1/5, 1/5, −1/5)", "equivalent_wavevectors": 4, "frequency_cm-1": 24, "speed_km_per_s": 2.1, "lifetime_ps": 36, "percent_of_heat": 2.7}, {"branch": 2, "at": "q = (1/5, 0, −1/5)", "equivalent_wavevectors": 2, "frequency_cm-1": 23, "speed_km_per_s": 2.6, "lifetime_ps": 38, "percent_of_heat": 2.5}, {"branch": 3, "at": "q = (1/5, 0, −1/5)", "equivalent_wavevectors": 2, "frequency_cm-1": 38, "speed_km_per_s": 4.0, "lifetime_ps": 14, "percent_of_heat": 2.4}, {"branch": 1, "at": "q = (1/5, 1/5, 0)", "equivalent_wavevectors": 4, "frequency_cm-1": 22, "speed_km_per_s": 2.1, "lifetime_ps": 35, "percent_of_heat": 2.2}, {"branch": 3, "at": "q = (1/5, 0, 0)", "equivalent_wavevectors": 2, "frequency_cm-1": 35, "speed_km_per_s": 4.2, "lifetime_ps": 14, "percent_of_heat": 2.2}, {"branch": 3, "at": "q = (1/5, 1/5, −1/5)", "equivalent_wavevectors": 4, "frequency_cm-1": 46, "speed_km_per_s": 3.8, "lifetime_ps": 8.5, "percent_of_heat": 1.9}], "heat_capacity_weighted_anharmonic_linewidth_percent_of_frequency": 2.4, "cubic_forces_at_classical_thermal_displacements_percent_of_harmonic": 14, "four_phonon_percent_of_heat_carrying_phonons_scattering": 8, "tunnelling_percent_of_conductivity": 12}, "ground_state": {"method": "r²SCAN", "program": "dft", "energy_above_hull_meV_per_atom": 0, "magnetic_order": "none"}, "notes_on_the_results": {"notes": ["The direction of the lowest principal value lies 17° from the normal to b and c.", "The conductivity would be 8% higher without four-phonon scattering, and unchanged in the relaxation-time approximation.", "Our own correction for the longest sound waves, which phono3py's mesh samples poorly, gives 14% of the conductivity.", "The grains' walls are taken to scatter every phonon. The conductivity in grains includes 0.27 W/(m K) of tunnelling, which was calculated again with the walls' scattering added to the modes' widths. The values by axis within one grain include tunnelling.", "Tunnelling isn't calculated again for the mean values without four-phonon scattering and with one isotope of each element, but is held at 0.27 W/(m K).", "By the fitted force constants, the lowest optical mode at Γ is 44 cm⁻¹, with 51% of its kinetic energy on Rb, 19% on La and 19% on O (14% on O3); and the lowest mode of the waves that double the cell, at q = (0, 0, 1/2), is 37 cm⁻¹, moving the atoms mostly along b, with 39% of its kinetic energy on W (28% on W2 and 11% on W1), 32% on Rb, 16% on La and 12% on O. Under 40 cm⁻¹ the fit can be off by tens of cm⁻¹, and can hide a weak instability. A mode can be low because its atoms are heavy, so these shares needn't show which atom is held most loosely.", "A separate calculation of its harmonic spectrum, by frozen waves, found no imaginary mode at its own wavevectors."]}, "run_times": {"this_property": ["Drawing of randomly displaced supercells: 2 s on 4 vCPUs (Intel Xeon).", "r²SCAN single point, 72 runs: from 9 s (120 atoms, 2 k-points) to 52 s (120 atoms, 9 k-points) on 16 vCPUs, summing to 19 min.", "r²SCAN single point, 2 runs (72 atoms, 2 k-points): 15 to 16 s each on 4 vCPUs (AMD EPYC).", "r²SCAN DFPT permittivity and Born charges with their ground state (24 atoms, 3×3×3 k-mesh, further k-points of its own for the field's response): 16 s on 16 vCPUs (AMD EPYC).", "phono3py and FourPhonon, phonon Boltzmann transport with three-phonon scattering and randomly sampled four-phonon processes, after a fit of force constants to given forces (24 atoms, 250 three-phonon q-points): 8.0 min on 16 vCPUs (AMD EPYC).", "Together these used 7.2 vCPU-hours."]}}